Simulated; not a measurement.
{"formula": "In5Al", "space_group": "Cm", "property": "relaxed structure and formation energy", "method": {"name": "r²SCAN", "program": "dft", "known_error": "On alloys and other crystals with few anions or none in our tests, it missed measured formation enthalpies by 0.05 eV per atom and volumes by 1.5% on average. Its competing phases and elements may have used any of our builds. Put on one zero, their energies agreed within 0.13 meV per atom in nine of ten, but about one magnetic run in fifty ended in another state."}, "notes": ["The hull is built from a list of measured and predicted phases of these elements, in the same method. Most of those were relaxed by a learned potential and then loosely by DFT, which in a few left the potential's cell as it was.", "The states at the Fermi level are averaged over about 0.1 eV.", "A label such as In1 counts that element's sites, in the structure's order.", "Our list of phases has no other structure of this formula, so none was compared."], "caution": "Some of these results are doubtful; see the notes after them.", "values": {"formation_energy_eV_per_atom": 0.069, "energy_above_hull_meV_per_atom": 85, "cohesive_energy_eV_per_atom": 2.53, "band_gap_eV": 0.0, "states_at_fermi_level_per_eV_per_atom": 0.43, "unenhanced_sommerfeld_coefficient_mJ_per_K2_per_mol_of_atoms": 1.02, "density_g_per_cm3": 6.61, "volume_Å3_per_atom": 25.17, "magnetic_order": "none", "dimensions_of_bonding": 3, "is_polar": true, "nearest_neighbours_Å": {"In–Al": 2.96, "In–In": 3.01}, "neighbours": {"In1": "10 In at 3.01 to 3.61 Å", "In2": "3 Al (1 at 2.96 and 2 at 3.15 Å) and 6 In at 3.14 to 3.39 Å", "In3": "2 Al at 2.97 Å and 7 In at 3.01 to 3.33 Å", "In4": "2 Al at 2.97 Å and 8 In at 3.02 to 3.31 Å", "In5": "9 In at 3.02 to 3.61 Å", "Al": "7 In (1 at 2.96, 4 at 2.97 and 2 at 3.15 Å) and 2 Al at 3.14 Å"}, "lowest_mixture_of_other_formulas": [{"formula": "In", "space_group": "Cmce", "share_of_atoms": 0.833, "formation_energy_eV_per_atom": -0.019, "lies_below_the_elements_reference": true, "structure_is_by_analogy": true}, {"formula": "Al", "share_of_atoms": 0.167}], "energy_above_that_mixture_meV_per_atom": 85}, "structure": {"cell": {"a": 11.363, "b": 3.142, "c": 8.671, "beta": 102.64}, "sites": [["In", "2a", 0, 0, 0], ["In", "2a", 0.0665, -0.5, 0.3554], ["In", "2a", 0.2715, 0, 0.0766], ["In", "2a", 0.4369, 0, 0.6624], ["In", "2a", 0.7094, 0, 0.7296], ["Al", "2a", 0.8296, 0, 0.3748]], "relaxed_in": "r²SCAN", "before_relaxation": {"source": "a calculated one from the Alexandria database", "space_group": "Cm", "cell": {"a": 12.085, "b": 3.303, "c": 7.95, "beta": 100.13}, "sites": [["In", "2a", 0, 0, 0], ["In", "2a", 0.0206, 0, 0.3915], ["In", "2a", 0.2779, 0, 0.1096], ["In", "2a", 0.391, 0, 0.6583], ["In", "2a", 0.6667, 0, 0.7554], ["Al", "2a", 0.7363, 0, 0.4033]]}}, "notes_on_the_results": {"notes": ["DFT reaches this structure both by itself and after a learned potential has taken the relaxation's first steps. No distortion of lower symmetry was looked for, except any that an order of spins or orbitals brings, so the crystal may be unstable against one.", "The crystal's relaxation moved far from the starting structure.", "The formation energy is relative to tetragonal In and fcc Al.", "No moments survive from a start with parallel spins."]}, "run_times": {"relaxation_and_ground_state": ["The learned potential PET-MAD, first guess at the structure, which DFT may not use (6 atoms): 12 s on 4 vCPUs (AMD EPYC).", "r²SCAN single point, 7 runs (6 atoms): from 15 s (225 k-points, light settings) to 39 s (648 k-points) on 4 vCPUs (Intel Xeon), summing to 3.1 min.", "r²SCAN single point (6 atoms, 750 k-points): 20 s on 16 vCPUs (Intel Xeon).", "r²SCAN relaxation, 5 runs (6 atoms): from 11 s (648 k-points, 6 steps) to 49 s (270 k-points, 15 steps) on 16 vCPUs, summing to 2.4 min.", "r²SCAN relaxation, 2 runs (6 atoms, 108 k-points): 15 s (2 steps) and 45 s (12 steps) on 4 vCPUs (Intel Xeon).", "r²SCAN single point with band energies (6 atoms, 324 k-points, bands at 447 k-points): 17 s on 16 vCPUs (Intel Xeon).", "Together these used 66 vCPU-minutes."]}}